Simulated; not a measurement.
{"formula": "Hf2C", "space_group": "Fd-3m", "property": "dilute substitutional solute", "of": {"solute": "Ga"}, "method": {"name": "r²SCAN supercell, relaxed in a fixed cell and corrected for its strain", "program": "dft", "known_error": "In pure non-magnetic metals, plain r²SCAN missed 22 measured heats of solution by 0.13 eV on average and up to 0.5, 32 changes of volume by 0.6 Å³ and up to 3.8, with transition metals' the worst, and 18 bindings with a vacancy by 0.07 eV and up to 0.2, and all three heats at saturation were 0.3 to 0.7 eV too high; no compound was checked."}, "notes": ["One atom of Ga took the place of one of C or Hf in a supercell of 72 atoms that repeats every 11.3 Å, and the atoms were relaxed in the fixed cell. Each of two unlike sites was calculated.", "The values leave out spin–orbit coupling."], "caution": "Some of these results are doubtful; see the notes after them.", "structure": {"origin_choice": 2, "cell": {"a": 9.244}, "sites": [["Hf", "32e", 0.2445, 0.2445, 0.2445], ["C", "16c", 0, 0, 0]], "relaxed_in": "r²SCAN", "starting_structure": "a calculated one from the Alexandria database"}, "values": {"replaces": "C", "heat_of_solution_from_its_element_eV": 1.91, "chemical_potential_of_the_replaced_atom_for_that_heat_from_its_element_eV": -2.32, "heat_of_solution_at_saturation_eV": 3.44, "change_of_volume_Å3_per_solute_atom": 13.8}, "ground_state": {"method": "r²SCAN", "program": "dft", "energy_above_hull_meV_per_atom": 8, "magnetic_order": "none"}, "notes_on_the_results": {"notes": ["Its heat of solution on C is 1.91 eV, counted from α-Ga (space group Cmce). That is for the growth of the host that favours the solute most, with a chemical potential, counted from the element at 0 K, of −2.32 eV for C, in equilibrium with elemental Hf and solid Hf₃C₂ from Alexandria. The heat would be 2.77 eV on Hf, in the growth that favours each. At saturation the heat on C is 3.44 eV, with chemical potentials, counted from the elements at 0 K, of −1.53 eV for Ga and −2.32 eV for C, in equilibrium with solid Hf₃C₂ from Alexandria and solid Hf₃GaC from Alexandria. That heat depends on how stable solid Hf₃C₂ and solid Hf₃GaC really are, for which only a predicted structure was used. The higher the heat at saturation, the less dissolves.", "With the Ga on C, relaxing moves the nearest atoms: 6 Hf by 0.24 Å outwards. The Ga stays on the site, and as nearest neighbours has 6 Hf at 2.50 Å. By the cell's stress and the host's bulk modulus, each atom of Ga would swell the crystal by 13.8 Å³, or 84% of a mean atom's volume. For the fixed cell's strain, 0.06 eV has been taken off its energy there. For a large misfit, larger cells changed the heats by up to 0.2 eV in our three tests, and may change them by more. This state has no moments, and no run started with one on the solute.", "On Hf the Ga would change the volume by −4.8 Å³, and has 3 C at 2.30 Å.", "No site between the atoms was calculated. Each cell was relaxed again after the Ga had been pushed 0.3 Å off its place, so that no symmetry could hold it. That gained no more than 0.02 eV. A lower form may still have been missed. Zero-point motion and the entropy of vibrations are left out."]}, "run_times": {"this_property": ["Choice of a supercell: 2 s on 16 vCPUs (Intel Xeon).", "r²SCAN single point, 3 runs (12 atoms, 750 k-points): 2.1 to 2.7 min each on 4 vCPUs (Intel Xeon), summing to 7.1 min.", "r²SCAN single point, 2 runs (72 atoms, 5×5×5 k-mesh): 7.9 to 8.4 min each on 16 vCPUs.", "r²SCAN relaxation in a fixed cell, 6 runs (72 atoms, 18 k-points): from 1.9 min (4 steps) to 6.2 min (6 steps) on 16 vCPUs (Intel Xeon), summing to 25 min.", "Together these used 12 vCPU-hours.", "Its runs, timed or not, include those on the perfect crystal, but not any shared ones behind its elements' energies and its competing phases."]}}